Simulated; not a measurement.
{"formula": "Ba2GaHP4O14", "space_group": "P-1", "property": "Seebeck coefficient against doping and temperature", "of": {"carriers": "holes"}, "method": {"name": "Boltzmann equation at a constant relaxation time, on r²SCAN's bands with spin–orbit coupling", "program": "The DFT code and BoltzTraP2 26.3.1", "known_error": "In our only tests with gaps over 1 eV in r²SCAN, on three oxides and TiCoSb, whose gaps reach 2.2 eV, it fell short of all 14 measured coefficients, typically by a third."}, "notes": ["BoltzTraP2 interpolated the bands from 189 k-points that symmetry leaves distinct, and misses further points near the edges by about 1 meV.", "Each mass is that of one parabolic band with as many holes and the same conductivity or Seebeck coefficient.", "The values without an axis are for grains of all orientations side by side. In so low a symmetry the axes are the conductivity's principal ones, which are found anew at each doping and temperature.", "While one sign of carrier conducts, the coefficient depends on how the relaxation time changes with energy, and not on its length. The second set of values has scattering in proportion to the density of states, which in doped crystals missed measurements by more, nearly always falling short, and sometimes had the wrong sign.", "Doping only moves the Fermi level in the static crystal's bands, which is crude at 10²¹ per cm³. Phonon drag and polarons are left out, and whether the crystal can be so doped or so heated isn't calculated.", "The remaining notes are on the crystal's structure and ground state.", "The gap in r²SCAN is typically 20 to 30% too narrow, by our tests."], "caution": "Some of these results are doubtful; see the notes after them.", "structure": {"cell": {"a": 4.796, "b": 7.635, "c": 8.546, "alpha": 107.99, "beta": 97.06, "gamma": 106.26}, "sites": [["Ba", "2i", 0.1582, 0.4728, 0.7411], ["Ga", "1a", 0, 0, 0], ["H", "1b", 0, 0, 0.5], ["P", "2i", 0.3757, 0.1698, 0.375], ["P", "2i", 0.4491, 0.8165, 0.1383], ["O", "2i", 0.1546, 0.1482, 0.4888], ["O", "2i", 0.2235, 0.1316, 0.8682], ["O", "2i", 0.2552, 0.2031, 0.2158], ["O", "2i", 0.2559, 0.8387, 0.9945], ["O", "2i", 0.3317, 0.671, 0.5304], ["O", "2i", 0.3357, 0.6119, 0.1401], ["O", "2i", 0.4176, 0.9586, 0.3131]], "relaxed_in": "r²SCAN", "starting_structure": "a measured one from the Crystallography Open Database"}, "values": {"net_doping_per_cm3": [1e+18, 1e+19, 1e+20, 1e+21], "seebeck_coefficient_microvolt_per_K": {"300 K": [714, 516, 318, 128], "600 K": [773, 574, 376, 178], "900 K": [808, 610, 412, 213]}, "seebeck_coefficient_with_scattering_by_density_of_states_microvolt_per_K": {"300 K": [675, 477, 280, 93], "600 K": [742, 543, 345, 148], "900 K": [780, 582, 384, 185]}, "seebeck_coefficient_by_axis_microvolt_per_K": {"best conducting": {"300 K": [720, 521, 324, 131], "600 K": [771, 572, 374, 174], "900 K": [799, 601, 402, 202]}, "second": {"300 K": [701, 503, 306, 122], "600 K": [773, 574, 376, 182], "900 K": [815, 617, 419, 223]}, "third": {"300 K": [725, 526, 327, 124], "600 K": [786, 588, 390, 195], "900 K": [838, 639, 441, 247]}}, "conductivity_over_relaxation_time_1e18_per_ohm_m_s": {"300 K": [0.0057, 0.057, 0.56, 4.8], "600 K": [0.0037, 0.037, 0.37, 3.2], "900 K": [0.0025, 0.025, 0.25, 2.3]}, "conductivity_over_relaxation_time_by_axis_1e18_per_ohm_m_s": {"best conducting": {"300 K": [0.01, 0.1, 0.99, 8.8], "600 K": [0.0067, 0.067, 0.66, 5.9], "900 K": [0.0044, 0.044, 0.44, 4.0]}, "second": {"300 K": [0.0054, 0.054, 0.53, 4.3], "600 K": [0.0034, 0.034, 0.33, 2.9], "900 K": [0.0023, 0.023, 0.23, 2.1]}, "third": {"300 K": [0.0016, 0.016, 0.15, 1.4], "600 K": [0.0011, 0.011, 0.11, 0.95], "900 K": [0.00082, 0.0082, 0.081, 0.75]}}, "fermi_level_below_the_valence_band_top_eV": {"300 K": [-0.16, -0.1, -0.04, 0.04], "600 K": [-0.38, -0.26, -0.14, -0.01], "900 K": [-0.61, -0.43, -0.25, -0.07]}, "conductivity_mass_in_electron_masses": {"300 K": [5.0, 5.0, 5.0, 5.8], "600 K": [7.6, 7.6, 7.7, 8.7], "900 K": [11, 11, 11, 12]}, "seebeck_mass_in_electron_masses": {"300 K": [5.5, 5.5, 5.5, 4.9], "600 K": [4.4, 4.4, 4.3, 4.0], "900 K": [3.8, 3.8, 3.8, 3.6]}, "highest_power_factor_over_relaxation_time_1e10_W_per_m_K2_s": {"300 K": 8.8, "600 K": 10, "900 K": 10}, "doping_at_that_power_factor_per_cm3": {"300 K": 5e+20, "600 K": 8e+20, "900 K": 1e+21}, "seebeck_coefficient_at_that_power_factor_microvolt_per_K": {"300 K": 180, "600 K": 195, "900 K": 213}, "gap_of_these_bands_eV": 6.16}, "ground_state": {"method": "r²SCAN", "program": "dft", "energy_above_hull_meV_per_atom": 0, "magnetic_order": "none"}, "notes_on_the_results": {"notes": ["The bands have a gap of 6.16 eV, against a gap of 6.16 eV without spin–orbit coupling.", "Within 0.3 eV of their top, the valence bands have maxima at the zone-boundary point k = (0, 0.5, −0.5) (one valley), at a point near k = (0.2, 0.22, −0.54) (2 valleys, 0.15 eV lower), at the zone-boundary point k = (0.5, 0, 0) (one valley, 0.23 eV lower) and at a point near k = (−0.13, 0.17, 0.21) (2 valleys, 0.26 eV lower). Here k is in the reciprocal axes of the conventional cell. Valleys with a barrier of under 15 meV between them count as one.", "The highest power factor is sought among the dopings of 10¹⁷ to 10²¹ per cm³ that give the coefficient the carriers' own sign, and leave the Fermi level within 0.5 eV of the gap. At 900 K it is still rising at one of those limits."]}, "run_times": {"this_property": ["r²SCAN+SOC single point with band energies, 3 runs (22 atoms, 40 k-points): from 32 s (bands at 32 k-points) to 57 s (bands at 115 k-points) on 16 vCPUs (AMD EPYC), summing to 2.1 min.", "BoltzTraP2, band interpolation and Boltzmann transport (22 atoms, 12 bands, 189 irreducible k-points): 7 s on 4 vCPUs (Intel Xeon).", "BoltzTraP2, band interpolation and search for valleys (22 atoms, 12 bands, 189 irreducible k-points): 3 s on 4 vCPUs (Intel Xeon).", "Together these used 35 vCPU-minutes."]}}